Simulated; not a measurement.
{"formula": "Mg2Si", "space_group": "Fm-3m", "property": "point defect", "of": {"defect": "Cu on Mg's site"}, "method": {"name": "r²SCAN supercell at one k-point, searched from several starting structures in PBEsol, corrected for its size, and set against HSE06's band edges, with the energies of the states that are stable or nearly so from a larger supercell of 108 atoms", "program": "VASP 6.6.1, with our DFT code for the band edges and the permittivity, and pydefect 0.10.1 for the correction", "known_error": "Twenty-four acceptors' levels were 0.26 eV from measured ones on average, and mostly too deep; formation energies were 0.5 eV off for Schottky and Frenkel pairs, nearly all in halides, and a like calculation of neutral oxygen vacancies was 0.8 eV off; those tests had no larger supercell, with which 21 acceptors' error fell from 0.22 to 0.16 eV."}, "notes": ["Aligned by the mean electrostatic potential, HSE06's valence-band top lies 0.18 eV below r²SCAN's, and its conduction-band bottom 0.06 eV below r²SCAN's, whose gap is 0.45 eV with the supercell's settings. Unless it is said below, a deep level stays put while those edges move, so its depth changes by that edge's shift.", "Where Cu has a partly filled d or f shell, its levels are less sure, since r²SCAN misplaces such a shell."], "caution": "Some of these results are doubtful; see the notes after them.", "structure": {"cell": {"a": 6.338}, "sites": [["Mg", "8c", 0.25, 0.25, 0.25], ["Si", "4a", 0, 0, 0]], "relaxed_in": "r²SCAN", "starting_structure": "a measured one from the Crystallography Open Database"}, "values": {"host_band_gap_eV": 0.56, "stable_charges": [0, -1], "transition_levels": [{"charges": "0/-1", "above_valence_band_eV": 0.05, "below_conduction_band_eV": 0.51, "kind": "probably a shallow acceptor"}], "formation_energy_with_fermi_level_at_valence_band_top_eV": {"0": 1.45, "-1": 1.5}, "formation_energy_with_fermi_level_in_mid_gap_eV": 1.22, "growth_for_these_energies": {"favours_the_defect": "most", "chemical_potentials_from_elements_at_0_K_eV": {"Cu": -0.28, "Mg": -0.3}, "in_equilibrium_with": ["elemental Si", "solid Mg₂Cu₃Si from the Materials Project"]}, "unpaired_electrons": {"0": 1, "-1": 0}}, "ground_state": {"method": "r²SCAN", "program": "our DFT code", "energy_above_hull_meV_per_atom": 0, "magnetic_order": "none"}, "notes_on_the_results": {"notes": ["Charges from +3 to −3 were calculated, in a supercell of 48 atoms whose images lie 11.0 Å apart. There, at one mean-value k-point, away from Γ, VASP relaxed 21 defect structures with PBEsol, and then, with r²SCAN, the best at each charge that the defect held. A relaxation stops, often at its first step in the second functional, once it is predicted to gain under 4 meV more in the first or 8 meV in the second, and that gain is counted. One that runs out of steps may have up to 50 meV left. The size correction (after Kumagai and Oba) uses a static permittivity of 19.7.", "With r²SCAN, VASP also relaxed the states that are stable or nearly so in a larger supercell, of 108 atoms whose images lie 14.2 Å apart, and corrected them likewise. That changed their energies by −0.27 eV at 0 and −0.04 eV at −1. The results include those changes, while the structures and any other state's energy are the first cell's. Counting from the valence-band top, the first cell alone gave (0/−1) shallow, about 0.025 eV from the valence-band top by a hydrogen-like model.", "At a charge of 0 the hole has a wide orbital made of the band's own states, so that hole's energy is counted from the valence-band top, and moves with it from r²SCAN to HSE06.", "At a charge of −1, it has 4 Si at 2.65 to 2.72 Å and 6 Mg at 3.05 to 3.10 Å, where Mg had 4 Si at 2.74 Å and 6 Mg at 3.17 Å. At a charge of 0, with one unpaired electron and 52% of the atoms' spin on one Cu and four Si, it has 4 Si at 2.65 to 2.69 Å and 6 Mg at 3.07 to 3.10 Å, where Mg had 4 Si at 2.74 Å and 6 Mg at 3.17 Å.", "With the Fermi level at the valence-band top, the formation energy is 3.62 eV at a charge of +3, 2.77 eV at +2 and 2.10 eV at +1. By these runs those charges are never stable, and in a larger cell the defect may not keep them.", "The level (0/−1) is probably shallow, since nearly all of its depth is the correction for the cell's size. Only the nearest neighbours are listed, so longer bonds may be left out.", "The remaining notes are on the crystal's structure and ground state.", "In r²SCAN, a gap as narrow as this crystal's is often half the real one, or less."]}, "run_times": {"this_property": ["Our DFT code, r²SCAN single point (3 atoms, 5×5×5 k-mesh): 4 s on 4 vCPUs (AMD EPYC).", "Our DFT code, HSE06 single point with band energies (3 atoms, 6×6×6 k-mesh, bands at 1 k-point): 7 s on 16 vCPUs (AMD EPYC).", "Our DFT code, r²SCAN single point with band energies (3 atoms, 7×7×7 k-mesh, bands at 4 k-points): 4 s on 4 vCPUs (AMD EPYC).", "Our DFT code, r²SCAN DFPT Γ-point phonons, permittivity and Born charges with their ground state (3 atoms, 6×6×6 k-mesh, 9×9×9 k-mesh for the density and further k-points of its own for the field's response): 16 s on 4 vCPUs (AMD EPYC).", "pydefect, finite-size charge corrections, 24 runs: 2 to 3 s each on 4 vCPUs, summing to 65 s.", "Its runs, timed or not, include those on the perfect crystal, and any on an element, but not those behind its hull of competing phases."]}}